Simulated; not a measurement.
{"formula": "Ra2NF", "space_group": "R-3m", "property": "refractive index and optical absorption", "method": {"name": "r²SCAN+rVV10 by independent particles, moved to HSE06's gap, without excitons, local fields, phonons or spin–orbit coupling", "program": "dft", "known_error": "In our tests on 54 crystals with direct gaps over 1.2 eV, it missed the refractive index measured below the gap by 3% on average, while Abbe numbers were about a quarter too high, and absorption near the edge was often only half the measured."}, "notes": ["The onsets share the error of HSE06's gap. In our tests on 150 semiconductors to which it gave 1 to 4 eV, HSE06 missed the measured gap by 0.3 eV on average, and was up to about 1 eV too narrow in ionic ones.", "Coordinates of k are in the reciprocal axes of the conventional cell.", "The remaining notes are on the crystal's structure and ground state.", "Nearly all the compounds of Ra from which the hull is built are copies of like elements' compounds, so a missing competing phase is likelier than usual."], "caution": "Some of these results are doubtful; see the notes after them.", "values": {"refractive_index_at_long_wavelengths": 2.26, "electronic_permittivity": 5.1, "refractive_index_at_589_nm": 2.5, "refractive_index_at_589_nm_by_polarisation": {"across c": 2.52, "along c": 2.44}, "birefringence_at_long_wavelengths": 0.001, "birefringence_at_589_nm": 0.077, "abbe_number": null, "onset_of_direct_absorption_at_1_per_μm_eV": 2.02, "onset_above_band_gap_eV": 0.33, "onset_of_direct_absorption_at_10_per_μm_eV": 2.87, "direct_absorption_at_589_nm_per_μm": 1.7, "efficiency_of_an_ideal_solar_cell_0.5_μm_thick_by_direct_absorption_percent": 20.1}, "structure": {"cell": {"a": 4.106, "c": 20.401}, "sites": [["Ra", "6c", 0, 0, 0.2567], ["N", "3a", 0, 0, 0], ["F", "3b", 0, 0, 0.5]], "relaxed_in": "r²SCAN+rVV10", "starting_structure": "a guess, made by putting other elements into another crystal's structure, with its cell estimated from like compounds, by learned potentials and a fit to DFT's volumes"}, "ground_state": {"method": "r²SCAN+rVV10", "program": "dft", "energy_above_hull_meV_per_atom": 10, "magnetic_order": "none"}, "notes_on_the_results": {"notes": ["Every transition is moved up by 0.70 eV, which makes the least direct gap 1.75 eV, as in HSE06. The band gap in HSE06 is 1.70 eV, and without phonons nothing is absorbed between the two.", "The transition across r²SCAN+rVV10's least direct gap, at the zone-boundary point k = (0, 0.5, 1), is weak: its Kane energy 2|p|²/m is 0.05 eV, as a mean over polarisations (0.04 across c and 0.06 along c). No transition at that point up to 3.0 eV higher has a mean Kane energy of 1 eV.", "The polarisations' onsets lie close together: their spread, from where one reaches 1 per μm to where all do, is 0.06 eV.", "Up to 9 eV, the mean ε₂, smoothed by 0.1 eV, has peaks of 4.2 at 4.0 eV, 5.1 at 4.6 eV, 5.2 at 5.4 eV and 3.8 at 7.9 eV.", "Light of 589 nm lies above the direct gap, so the index there is the real part of a complex one, which we haven't tested and which can change fast with the wavelength. The mean index rises by 0.1813 from 656 to 486 nm, for an Abbe number of 8.3, which doesn't count, since the crystal absorbs at or near those wavelengths.", "Sunlight (AM1.5G) offers 22.6 mA/cm² above the band gap of 1.70 eV, of which a film 500 nm thick on a mirror, with no reflection at its front, absorbs 15.7 by direct transitions. With only the radiative loss of a perfect absorber with that gap, a film's efficiency would be 20.1%.", "Spin–orbit coupling, which is left out, narrows the least direct gap by 0.07 eV, and may move the onsets by as much.", "The remaining notes are on the crystal's structure and ground state.", "At its size, the gap in r²SCAN+rVV10 is typically 20 to 40% too narrow, by our tests, and can be under half the real one."]}, "run_times": {"this_property": ["HSE06 single point with band energies (4 atoms, 196 k-points, bands at 2 k-points): 27 s on 16 vCPUs (Intel Xeon).", "r²SCAN+rVV10 single point with independent-particle optics, 2 runs (4 atoms, 196 k-points): 23 s (1 k-point for the optics, 17 empty bands) and 5.7 min (29 empty bands, k·p interpolation between the k-points) on 4 vCPUs (Intel Xeon).", "Together these used 31 vCPU-minutes."]}}